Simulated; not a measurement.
{"formula": "Nb6CoAs2", "space_group": "P-62m", "property": "plasma frequency and Fermi velocity", "method": {"name": "r²SCAN", "program": "The DFT code and BoltzTraP2 26.3.1", "known_error": "In our tests on 28 metals, its plasma frequencies missed the measured ones by 13% in the median and were mostly too high, most of all in the magnets Fe and FeSn, at 1.7 and 2.6 times the measured."}, "notes": ["BoltzTraP2 interpolated the bands from 294 irreducible k-points. The sums over the Fermi surface are at 300 K, without spin–orbit coupling. The plasma frequency is Drude's, unscreened. All electrons are taken to have one mean free path λ, which isn't calculated. Correlations that make electrons heavier are left out.", "The remaining notes are on the crystal's structure and ground state.", "r²SCAN puts the magnetic metals Cr, Fe and Co too low in energy beside many of their compounds, so one that has been made can seem unstable, most of all where that element is among its competing phases."], "values": {"plasma_frequency_eV": 3.15, "rms_fermi_velocity_1e5_m_per_s": 2.73, "resistivity_times_mean_free_path_1e-16_ohm_m2": 14.5, "lowest_plasma_frequency_eV": 3.01, "highest_plasma_frequency_eV": 3.41, "resistivity_times_mean_free_path_along_best_axis_1e-16_ohm_m2": 11.8, "resistivity_times_mean_free_path_along_worst_axis_1e-16_ohm_m2": 16.5}, "structure": {"cell": {"a": 7.039, "c": 3.468}, "sites": [["Nb", "3f", 0.4111, 0, 0], ["Nb", "3g", 0.7529, 0, 0.5], ["Co", "1a", 0, 0, 0], ["As", "2d", "1/3", "2/3", 0.5]], "relaxed_in": "r²SCAN", "starting_structure": "a calculated one from the Alexandria database"}, "ground_state": {"method": "r²SCAN", "program": "dft", "energy_above_hull_meV_per_atom": 48, "magnetic_order": "none"}, "notes_on_the_results": {"notes": ["The plasma frequency is 3.01 eV in the ab plane and 3.41 along c, with a root mean square of 3.15. On their own k-mesh, these sums have 0.84 states per eV and atom at the Fermi level.", "The resistivity times λ is 16.5 × 10⁻¹⁶ Ω m² in the ab plane and 11.8 along c, with a harmonic mean of 14.5."]}, "run_times": {"this_property": ["r²SCAN single point with band energies, 2 runs (9 atoms, 396 k-points): 20 s (bands at 56 k-points) and 31 s (bands at 140 k-points) on 4 vCPUs (AMD EPYC).", "r²SCAN single point with band energies, 3 runs (9 atoms, 396 k-points): from 15 s (bands at 294 k-points) to 21 s (bands at 320 k-points) on 16 vCPUs (AMD EPYC), summing to 55 s.", "BoltzTraP2, band interpolation and Boltzmann transport, 3 runs (9 atoms, 7 bands): from 8 s (56 irreducible k-points) to 10 s (294 irreducible k-points) on 4 vCPUs (AMD EPYC), summing to 27 s.", "Together these used 20 vCPU-minutes."]}}